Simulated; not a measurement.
{"formula": "Ta2WTe6", "space_group": "C2/m", "property": "relaxed structure and formation energy", "method": {"name": "r²SCAN+rVV10", "program": "dft", "known_error": "On layered crystals in our tests, it missed measured formation enthalpies by 0.08 eV per atom and volumes by 1.9% on average. Its competing phases and elements may have used any of our builds. Put on one zero, their energies agreed within 0.13 meV per atom in nine of ten, but about one magnetic run in fifty ended in another state."}, "notes": ["A learned potential took the relaxation's first steps, and DFT finished it. No distortion of lower symmetry was looked for, except any that an order of spins or orbitals brings, so the crystal may be unstable against one.", "The values with spin–orbit coupling rest on a further run, with no atom moved. All the others leave it out.", "The hull is built from a list of measured and predicted phases of these elements, in the same method. Most of those were relaxed by a learned potential and then loosely by DFT, which in a few left the potential's cell as it was.", "In our tests the cohesive energies of 22 transition metals missed by 0.4 eV per atom on average, and a compound carries its elements' errors in proportion.", "The states at the Fermi level are averaged over about 0.1 eV.", "A label such as Te1 counts that element's sites, in the structure's order.", "The formation energy is relative to bcc Ta, bcc W and trigonal Te.", "Our list of phases has no other structure of this formula, so none was compared."], "values": {"formation_energy_eV_per_atom": -0.289, "energy_above_hull_meV_per_atom": 34, "cohesive_energy_eV_per_atom": 4.74, "band_gap_eV": 0.0, "states_at_fermi_level_per_eV_per_atom": 0.27, "unenhanced_sommerfeld_coefficient_mJ_per_K2_per_mol_of_atoms": 0.64, "density_g_per_cm3": 8.99, "volume_Å3_per_atom": 26.91, "magnetic_order": "none", "formation_energy_with_spin_orbit_eV_per_atom": -0.282, "band_gap_with_spin_orbit_eV": 0.0, "states_at_fermi_level_with_spin_orbit_per_eV_per_atom": 0.28, "dimensions_of_bonding": 2, "is_polar": false, "nearest_neighbours_Å": {"Ta–Te": 2.65, "W–Te": 2.8}, "neighbours": {"Ta": "6 Te at 2.65 to 2.94 Å, 2 W at 3.23 Å and 2 Ta at 3.64 Å [TaTe₆ octahedron, uneven bonds, angles 77 to 112°]", "W": "6 Te (4 at 2.80 and 2 at 2.83 Å) and 4 Ta at 3.23 Å [WTe₆ octahedron, angles 76 to 104°]", "Te1": "2 Ta at 2.72 Å and 1 W at 2.83 Å", "Te2": "3 Ta (2 at 2.83 and 1 at 2.94 Å)", "Te3": "1 Ta at 2.65 Å and 2 W at 2.80 Å"}, "shortest_distances_of_other_pairs_Å": {"W–W": 3.64}, "lowest_mixture_of_other_formulas": [{"formula": "TaTe2", "space_group": "C2/m", "share_of_atoms": 0.667, "formation_energy_eV_per_atom": -0.428, "structure_is_from": "the Materials Project"}, {"formula": "WTe2", "space_group": "Pmn2_1", "share_of_atoms": 0.333, "formation_energy_eV_per_atom": -0.115, "structure_is_from": "the Materials Project"}], "energy_above_that_mixture_meV_per_atom": 34}, "structure": {"cell": {"a": 17.674, "b": 3.642, "c": 8.147, "beta": 112.52}, "sites": [["Ta", "4i", 0.357, 0, 0.7243], ["W", "2a", 0, 0, 0], ["Te", "4i", 0.1681, 0, 0.0533], ["Te", "4i", 0.1772, 0, 0.5605], ["Te", "4i", 0.4892, 0, 0.251]], "relaxed_in": "r²SCAN+rVV10", "before_relaxation": {"source": "a guess, made by putting other elements into a known structure and scaling its cell", "space_group": "C2/m", "cell": {"a": 18.339, "b": 3.691, "c": 8.459, "beta": 113.97}, "sites": [["Ta", "4i", 0.3569, 0, 0.7253], ["W", "2a", 0, 0, 0], ["Te", "4i", 0.1659, 0, 0.0546], ["Te", "4i", 0.179, 0, 0.5554], ["Te", "4i", 0.4917, 0, 0.2476]]}}, "notes_on_the_results": {"notes": ["Through its 6 Te, Ta shares edges with 4 Ta and 2 W. Through its 6 Te, W shares edges with 4 Ta and 2 W.", "The strongest bonds, judged by their lengths, form layers, and the shortest contact between those is Te–Te at 3.79 Å.", "No lower state came from starting with parallel or opposed spins.", "It has no gap, as the valence and conduction bands overlap, by at least 0.25 eV.", "With spin–orbit coupling it has no gap, as the valence and conduction bands overlap by at least 0.19 eV. Without it there is none, as they overlap by at least 0.25 eV. The two overlaps come from different k-points, so a change in them needn't all be the coupling's."]}, "run_times": {"relaxation_and_ground_state": ["The learned potential PET-MAD, first guess at the structure, which DFT may not use (9 atoms): 14 s on 4 vCPUs (AMD EPYC).", "r²SCAN+rVV10 single point, 3 runs (9 atoms): from 19 s (160 k-points, light settings) to 23 s (40 k-points, spin-polarised) on 4 vCPUs (Intel Xeon), summing to 64 s.", "r²SCAN+rVV10 single point, 7 runs (spin-polarised, light settings): from 5 s (9 atoms, 160 k-points) to 35 s (18 atoms, 80 k-points) on 16 vCPUs, summing to 2.1 min.", "r²SCAN+rVV10 relaxation, 2 runs (9 atoms): 14 s (160 k-points, 9 steps) and 24 s (405 k-points, 5 steps) on 16 vCPUs.", "r²SCAN+rVV10 single point with band energies, 3 runs (9 atoms, 192 k-points): from 5 s (bands at 15 k-points) to 10 s (bands at 20 k-points) on 16 vCPUs, summing to 25 s.", "r²SCAN+rVV10 single point with density of states (9 atoms, 80 k-points, 640-point k-mesh for the density of states): 17 s on 16 vCPUs (Intel Xeon).", "r²SCAN+rVV10+SOC single point with density of states (9 atoms, 80 k-points, 640-point k-mesh for the density of states): 33 s on 16 vCPUs (Intel Xeon).", "r²SCAN+rVV10+SOC single point with band energies (9 atoms, 80 k-points, bands at 12 k-points): 20 s on 16 vCPUs (Intel Xeon).", "Together these used 74 vCPU-minutes."]}}